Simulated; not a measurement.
{"formula": "Ga3AlN4", "space_group": "Pm", "property": "second-order optical susceptibility", "method": {"name": "r²SCAN perturbation theory to third order, for the electrons at low frequency with the ions held", "program": "The DFT code, with our own scripts for the figures over directions", "known_error": "In our tests on 17 crystals with gaps over 1.5 eV in r²SCAN, a main entry was typically 15% from the one measured with infrared light and at worst 3 times it, in NaNO₂, and small entries were far rougher."}, "notes": ["The response has local fields but no excitons, and keeps r²SCAN's own gap, which is about 2.9 eV on its k-mesh, though a mesh can miss the band edges.", "d is half of χ⁽²⁾, in Voigt's notation with x, y and z along a, b and c. Symmetry, and Kleinman's at low frequency, gives the entries that aren't listed, and all change sign in the inverted crystal.", "A powder's d is Kurtz and Perry's root mean square over orientations, which ignores phase matching. The largest d is a size, without its sign.", "Miller's ratio is the powder's d over the cube of the mean linear susceptibility.", "A direction in square brackets is a lattice vector's.", "The remaining notes are on the crystal's structure and ground state.", "The gap in r²SCAN is typically 20 to 30% too narrow, by our tests."], "structure": {"cell": {"a": 5.139, "b": 3.163, "c": 5.477, "beta": 90.04}, "sites": [["Ga", "1a", 0, 0, 0], ["Ga", "1a", 0.4994, 0, 0.6653], ["Ga", "1b", 0.0001, 0.5, 0.4964], ["Al", "1b", 0.4987, 0.5, 0.1642], ["N", "1a", 0.3819, 0, 0.0055], ["N", "1a", 0.879, 0, 0.6653], ["N", "1b", 0.3798, 0.5, 0.4909], ["N", "1b", 0.8675, 0.5, 0.1642]], "relaxed_in": "r²SCAN", "starting_structure": "a calculated one from the Materials Project"}, "values": {"powder_d_pm_per_V": 1.46, "largest_d_with_pump_and_harmonic_polarised_alike_pm_per_V": 2.01, "light_polarised_for_that_d": "along [102]", "d_pm_per_V": {"d11": 1.76, "d13": -1.44, "d12": -1.37, "d33": -0.8, "d32": 0.79, "d31": -0.08}, "refractive_indices_for_light_polarised": {"at θ = 4° from z and φ = 0° from x": 2.239, "along b": 2.242, "at θ = 86° from z and φ = 180° from x": 2.272}, "miller_ratio_pm_per_V": 0.022}, "ground_state": {"method": "r²SCAN", "program": "dft", "energy_above_hull_meV_per_atom": 4, "magnetic_order": "none"}, "notes_on_the_results": {"notes": ["The remaining notes are on the crystal's structure and ground state.", "An estimate puts this formula's other structure higher. It rests on a stored DFT result in the DFT code's r²SCAN."]}, "run_times": {"this_property": ["r²SCAN DFPT Raman tensors and χ⁽²⁾ with their ground state (8 atoms, 175 k-points, 360-point k-mesh for the density and further k-points of its own for the field's response): 57 s on 16 vCPUs (AMD EPYC)."]}}